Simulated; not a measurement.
{"formula": "Sr3Sc2O6", "space_group": "I4/mmm", "property": "point defect", "of": {"defect": "O vacancy", "site": ["O", "8g", 0, 0.5, 0.0826]}, "method": {"name": "HSE06 supercell at one k-point, with the atoms held where r²SCAN left them after a search in PBEsol, and corrected for its size", "program": "VASP 6.6.1, with our DFT code for the band gap and the permittivities, and pydefect 0.10.1 for the correction", "known_error": "Seven anion vacancies' levels were 0.5 eV from measured ones on average."}, "notes": ["The remaining notes are on the crystal's structure and ground state.", "The gap in r²SCAN is typically 20 to 30% too narrow, by our tests."], "caution": "Some of these results are doubtful; see the notes after them.", "structure": {"cell": {"a": 4.056, "c": 20.066}, "sites": [["Sr", "2a", 0, 0, 0], ["Sr", "4e", 0, 0, 0.1811], ["Sc", "4e", 0, 0, 0.3986], ["O", "4e", 0, 0, 0.3013], ["O", "8g", 0, 0.5, 0.0826]], "relaxed_in": "r²SCAN", "starting_structure": "a calculated one, made by putting other elements into a structure from the Materials Project or the Crystallography Open Database and relaxing it with the learned potential PET-OMat"}, "values": {"host_band_gap_eV": 4.04, "stable_charges": [2, 1, 0], "further_charges_may_be_stable": true, "transition_levels": [{"charges": "+2/+1", "above_valence_band_eV": 2.93, "below_conduction_band_eV": 1.12}, {"charges": "+1/0", "above_valence_band_eV": 3.59, "below_conduction_band_eV": 0.46}]}, "ground_state": {"method": "r²SCAN", "program": "our DFT code", "energy_above_hull_meV_per_atom": 35, "magnetic_order": "none"}, "notes_on_the_results": {"notes": ["Charges from +2 to 0 were calculated, in a supercell of 99 atoms whose images lie 12.2 Å apart. There, at one mean-value k-point, away from Γ, VASP relaxed eight defect structures with PBEsol, and then, with r²SCAN, the best at each charge that the defect held. A relaxation stops, often at its first step in the second functional, once it is predicted to gain under 4 meV more in the first or 8 meV in the second, and that gain is counted. One that runs out of steps may have up to 50 meV left. The size correction (after Kumagai and Oba) uses a static permittivity of 14 to 30 by axis. Of two sites it is on the one that is lowest at a charge of +2, by 0.56 eV in PBEsol. Its other charges were started only there, and on another site its levels may differ.", "VASP then ran HSE06 on three of the defect's structures and on the perfect cell, with the atoms held. Those are the states that were stable in r²SCAN or might become so, and the hybrid hasn't tested any other charge. The valence-band top is the perfect cell's highest level, moved by r²SCAN's step from its k-point to the true top, and the gap of 4.0 eV is HSE06's by our DFT code.", "As the Fermi level rises through the gap, the defect's charge seems to go from +2 to +1, then 0. (+2/+1) lies 2.93 eV above the valence-band top and 1.12 eV below the conduction-band bottom. (+1/0) lies 3.59 eV above the valence-band top and 0.46 eV below the conduction-band bottom. No negative state was found to be stable in the gap.", "Counting from the valence-band top, the study from r²SCAN's energies, in the same gap, has (+2/+1) at 2.88 eV; (+1/0) at 3.65 eV.", "At a charge of +2, its 2 nearest Sc (at first 2.06 Å away) move about 0.1 Å outwards. At a charge of +1, with one unpaired electron and 54% of the atoms' spin on two Sc, its 2 nearest Sc (at first 2.06 Å away) move by under 0.05 Å on average. At a charge of 0, its 2 nearest Sc (at first 2.06 Å away) move about 0.1 Å outwards.", "No run was made at a negative charge, since the search stops where PBEsol shows no level of the defect's own for more electrons, so such a state isn't ruled out.", "The study in r²SCAN has these doubts, which the hybrid hasn't tested. A separate search, for the crystal's neutral vacancies, which our DFT code relaxed from a learned potential's guesses, found this defect lower, with a formation energy at the valence-band top of 0.24 eV at a charge of 0, though perhaps on another site. So a stable charge or a level may be missing or wrong here.", "HSE06 often makes so wide a gap too narrow, by a few tenths of an eV or, in the widest, by over 2 eV, so levels may lie further from one edge or both than is given, and one just inside the true gap may be missed."]}, "run_times": {"this_property": ["Our DFT code, r²SCAN single point (11 atoms, 64 k-points): 7 s on 4 vCPUs (AMD EPYC).", "Our DFT code, HSE06 single point with band energies (11 atoms, 49 k-points, bands at 2 k-points): 30 s on 16 vCPUs (AMD EPYC).", "Our DFT code, r²SCAN single point with band energies (11 atoms, 147 k-points, bands at 4 k-points): 10 s on 4 vCPUs (AMD EPYC).", "Our DFT code, r²SCAN DFPT Γ-point phonons, permittivity and Born charges with their ground state (11 atoms, 64 k-points, further k-points of its own for the field's response): 15 s on 16 vCPUs (AMD EPYC).", "pydefect, finite-size charge corrections, 9 runs: 2 to 4 s each on 4 vCPUs, summing to 25 s.", "Its runs, timed or not, include those on the perfect crystal, and the semilocal search for the defect's structures."]}}